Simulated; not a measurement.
{"formula": "KCu3S2", "space_group": "C2/m", "property": "elastic stiffness", "method": {"name": "r²SCAN, from the stresses under strains of about 1% with the atoms relaxed, at 0 K", "program": "dft", "known_error": "In our tests of r²SCAN on semiconductors and insulators without moments, the bulk modulus was typically 6% from the measured one (167 crystals), and the shear modulus 4%, mostly too high (57)."}, "notes": ["The constants are the independent ones, in Voigt's notation, with x along a and y in the plane of a and b.", "The first three moduli are a polycrystal's, as Hill's means of Reuss's and Voigt's bounds, and they give the sound speeds and the Debye temperature. The hydrostatic bulk modulus is a single crystal's, in the limit of zero pressure. The minimum conductivity is Cahill's estimate of what vibrations alone would carry in the same solid fully disordered, at high temperature, and isn't the crystal's.", "An elastically stable crystal can still have unstable vibrations.", "The remaining notes are on the crystal's structure and ground state.", "A real form can lie above another if it is made at high pressure or temperature. DFT can also misrank two forms, as r²SCAN puts rutile above anatase, and hcp Co above bcc.", "r²SCAN puts Cu's and Ag's filled d levels too high, so such a compound's gap is typically 0.6 to 1.1 eV too narrow, and can close."], "structure": {"cell": {"a": 14.52, "b": 3.869, "c": 8.246, "beta": 113.04}, "sites": [["K", "4i", 0.1338, 0, 0.0434], ["Cu", "4i", 0.0649, 0, 0.4115], ["Cu", "4i", 0.31, 0, 0.5799], ["Cu", "4i", 0.4061, 0, 0.3614], ["S", "4i", 0.1935, 0, 0.691], ["S", "4i", 0.4774, 0, 0.7589]], "relaxed_in": "r²SCAN", "starting_structure": "a measured one from the Crystallography Open Database"}, "values": {"bulk_modulus_GPa": 50.1, "shear_modulus_GPa": 21.6, "young_modulus_GPa": 56.7, "poisson_ratio": 0.31, "elastically_stable": true, "elastic_constants_GPa": {"C11": 113, "C12": 29.2, "C13": 28.2, "C22": 103, "C23": 30.7, "C33": 69.7, "C44": 21.2, "C55": 18.4, "C66": 15.8, "C15": -4.3, "C25": 4.7, "C35": 4.5, "C46": 8.3}, "density_g_per_cm3": 4.58, "hydrostatic_bulk_modulus_GPa": 49.0, "bulk_modulus_bounds_GPa": [49.0, 51.3], "shear_modulus_bounds_GPa": [19.0, 24.3], "universal_anisotropy_index": 1.4, "bulk_over_shear_modulus": 2.32, "young_moduli_along_x_y_z_GPa": [96.0, 85.9, 56.0], "linear_compressibilities_along_x_y_z_per_TPa": [4.8, 5.44, 10.2], "longitudinal_sound_speed_km_per_s": 4.15, "transverse_sound_speed_km_per_s": 2.17, "mean_sound_speed_km_per_s": 2.43, "debye_temperature_K": 277, "minimum_lattice_thermal_conductivity_W_per_m_K": 0.69}, "measured": ["Measured: density 4.46 g/cm³ (CsAg3S2 type, X-ray density, X-ray diffraction)."], "ground_state": {"method": "r²SCAN", "program": "dft", "energy_above_hull_meV_per_atom": 23, "magnetic_order": "none"}, "notes_on_the_results": {"notes": ["The remaining notes are on the crystal's structure and ground state.", "The crystal lies 23 meV per atom above another structure of this formula, one built by analogy with a form of CsCu₃S₂, in space group P-3m1."]}, "run_times": {"this_property": ["r²SCAN relaxation in a fixed cell for the elastic constants, 8 runs (12 atoms, 240 k-points): from 43 s to 2.0 min (both of those: 4 steps) on 4 vCPUs, summing to 9.8 min.", "r²SCAN relaxation in a fixed cell for the elastic constants (12 atoms, 240 k-points, 5 steps): 3 s on one H100 GPU.", "r²SCAN single point for the elastic constants (12 atoms, 240 k-points): 41 s on 4 vCPUs (Intel Xeon Platinum 8259CL).", "Together these used 42 vCPU-minutes and 3 s of an H100."]}}